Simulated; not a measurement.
{"material": "Li2IrGa", "space_group": "F-43m (216)", "method": "Plane-wave PAW DFT in our DFT code, on a perfect, fully ordered crystal, which may really be disordered, or stable only at another pressure or temperature. The main method, r²SCAN, relaxed it at 0 K within its space group, and searched its primitive cell for a lower electronic or magnetic state. Its Fermi surface is in r²SCAN, PBEsol, LAK (the meta-GGA of Lebeda, Aschebrock and Kümmel), HSE06 and r²SCAN with spin–orbit coupling, all from that structure and any moments, with no further search. Spin–orbit coupling is left out unless it's named. The interpolated bands were cut into sheets at a row of energies, for a thermal mean at 295 K, and Chambers's formula was summed over the electrons' semiclassical orbits on them, without magnetic breakdown. Except in any section on phonons, the scattering isn't calculated. Every state is assumed to have either the same mean free path λ or the same relaxation time, whose size then cancels from the weak-field Hall coefficient.", "definitions": "The Hall tensor R is that of E = (R B) × J, and is negative for electrons. Its mean is a third of its trace. The Hall density is 1/|eR|, from that mean, and counts the carriers only for a single round pocket. ρλ is the resistivity times an equal path, and its mean is that of the mean conductivity. The Hall mobility is the size of the mean R over the mean resistivity, so in an anisotropic metal it mixes directions. It's left out where the anisotropy is extreme, or puts it above the mobility for every choice of axes. The ballistic conductance is per area of the named plane. x lies along a, y in the plane of a and b, and z at right angles to both.", "tests": "Our tests, as shares of a Hall tensor's largest component (or of 0.5e-10 m³/C, if that is more), for assumed scattering: in the main method, finer meshes and sheets moved about 4,000 metals' tensors at 0 K by a median 0.3%, about one in 100 by over 10%, and the worst by 56%. Our own sum over the triangles stands in for the orbits where the usual sheets failed, where ρλ differs over tenfold between directions, or where the tensors at 0 and 295 K lie very far apart. In PBEsol, VASP with BoltzTraP2 repeated 131 cells of up to 8 atoms within a median 2.5% for equal paths and 5% for equal times, though a tenth were over about 20% off, and the worst 73%. The finer settings moved the mean transverse magnetoresistance at 100 T nm by a median 0.3% of itself and up to 20%, where it's over 0.001%. HSE06's k-mesh is twice as coarse as the others', and neither it nor the phonons' meshes were tested.", "lab_check": "Our Hall coefficients missed their lab check, which was fixed beforehand for equal paths. In 15 nonmagnetic compounds at room temperature, two of them silicides and none an aluminide, the main method's differed from the measured ones by a median 59%, with one sign wrong, and 5 of 14 elements' signs were wrong too. For equal times the compounds' differed by 57%, with no sign wrong. With the phonons' own scattering they differed by 39%, with no sign wrong, in the 14 that gave a value. Most of the measurements are of films or were read off figures, and three doubtful ones were left out. Other studies of three of our worst misses, which we looked for only afterwards, differ from those used by up to tenfold and lie nearer to ours, so these figures may overstate our errors up to twofold.", "series": ["Crystals in F-43m with 1 Ga, 1+1 Li and 1 X in the primitive cell: Hall coefficients"], "doubts": ["Some of these results are doubtful; see the notes after them."], "with_the_phonons'_scattering": {"method": "The linearised Boltzmann equation was solved at 295 K, at each functional's own 0 K lattice and without spin–orbit coupling, with harmonic phonons and their couplings from density-functional perturbation theory. It leaves out thermal expansion, anharmonicity, defects and all other scattering. The mean free path is ρλ over the resistivity, averaged over three axes.", "by_method": {"r²SCAN": {"Hall_coefficient_1e-10_m3_C": 0.784, "resistivity_uohm_cm": 6.79, "mean_free_path_nm": 15.0, "Hall_mobility_cm2_V_s": 12.0, "cell_lengths_A": [5.939, 5.939, 5.939]}, "PBEsol": {"Hall_coefficient_1e-10_m3_C": 0.704, "resistivity_uohm_cm": 6.57, "mean_free_path_nm": 15.3, "Hall_mobility_cm2_V_s": 11.0, "cell_lengths_A": [5.918, 5.918, 5.918]}, "RPBE": {"Hall_coefficient_1e-10_m3_C": 0.802, "resistivity_uohm_cm": 7.42, "mean_free_path_nm": 14.4, "Hall_mobility_cm2_V_s": 11.0, "cell_lengths_A": [6.048, 6.048, 6.048]}}, "the_resistivity's_lab_check": "This method missed its lab check. At room temperature the main method differed from the measured phonon-limited resistivities of 10 compounds by a factor of 1.6 on average (7 too low). Studies of one compound can differ by 70%. It differed from 16 less certain values, most of which include defects' resistance, by a factor of 1.9 on average (15 too low)."}, "Hall_coefficient_at_295_K_for_assumed_scattering_1e-10_m3_C": {"r²SCAN": {"equal_mean_free_paths": -0.456, "equal_relaxation_times": 0.242}, "PBEsol": {"equal_mean_free_paths": -0.459, "equal_relaxation_times": 0.189}, "LAK": {"equal_mean_free_paths": -0.456, "equal_relaxation_times": 0.225}, "HSE06": {"equal_mean_free_paths": -0.4, "equal_relaxation_times": 0.228}, "r²SCAN with spin–orbit coupling": {"equal_mean_free_paths": -0.663, "equal_relaxation_times": 0.122}}, "its_mean_for_equal_paths": {"sign": "All 5 methods with a value have it negative, though they share that assumption.", "range_across_methods_1e-10_m3_C": 0.263, "as_percent_of_their_mean_size": 54.0, "equal_times_give_the_opposite_sign_in": ["r²SCAN", "PBEsol", "LAK", "HSE06", "r²SCAN with spin–orbit coupling"]}, "by_band_in_r²SCAN_for_equal_paths": {"about": "The bands near the Fermi level, upwards in energy, but for those with next to no part. Two that a screw axis sticks together on a face of the zone count as one.", "bands": [{"percent_of_the_conductivity": 35.9, "part_of_the_mean_Hall_coefficient_1e-10_m3_C": 0.873}, {"percent_of_the_conductivity": 53.2, "part_of_the_mean_Hall_coefficient_1e-10_m3_C": -0.486}, {"percent_of_the_conductivity": 10.9, "part_of_the_mean_Hall_coefficient_1e-10_m3_C": -0.843}]}, "magnetoresistance": {"about": "The rise of the resistivity in a field, in % and to no finer than 0.001, for equal paths. It depends only on the field times the path. A mean is over fields and currents along x, y and z. These values have no lab check.", "transverse_mean": {"r²SCAN": {"100 T nm": 0.55, "1000 T nm": 20.0}, "PBEsol": {"100 T nm": 0.56, "1000 T nm": 20.0}, "LAK": {"100 T nm": 0.55, "1000 T nm": 20.0}, "HSE06": {"100 T nm": 0.56, "1000 T nm": 20.0}, "r²SCAN with spin–orbit coupling": {"100 T nm": 0.62, "1000 T nm": 21.0}}, "longitudinal_mean": {"r²SCAN": {"100 T nm": 0.23, "1000 T nm": 5.3}, "PBEsol": {"100 T nm": 0.23, "1000 T nm": 5.3}, "LAK": {"100 T nm": 0.23, "1000 T nm": 5.3}, "HSE06": {"100 T nm": 0.23, "1000 T nm": 5.4}, "r²SCAN with spin–orbit coupling": {"100 T nm": 0.23, "1000 T nm": 4.9}}}, "Fermi_surface": {"r²SCAN": {"rho_lambda_1e-16_ohm_m2": 10.2, "mean_speed_1e5_m_s": 9.32, "ballistic_conductance_1e15_S_m2": {"(001)": 0.747, "(110)": 0.725, "(111)": 0.715}}, "PBEsol": {"rho_lambda_1e-16_ohm_m2": 10.2, "mean_speed_1e5_m_s": 8.84, "ballistic_conductance_1e15_S_m2": {"(001)": 0.749, "(110)": 0.728, "(111)": 0.717}}, "LAK": {"rho_lambda_1e-16_ohm_m2": 10.2, "mean_speed_1e5_m_s": 9.49, "ballistic_conductance_1e15_S_m2": {"(001)": 0.748, "(110)": 0.728, "(111)": 0.718}}, "HSE06": {"rho_lambda_1e-16_ohm_m2": 10.0, "mean_speed_1e5_m_s": 10.6, "ballistic_conductance_1e15_S_m2": {"(001)": 0.763, "(110)": 0.735, "(111)": 0.729}}, "r²SCAN with spin–orbit coupling": {"rho_lambda_1e-16_ohm_m2": 10.5, "mean_speed_1e5_m_s": 8.51, "ballistic_conductance_1e15_S_m2": {"(001)": 0.725, "(110)": 0.704, "(111)": 0.696}}}, "at_0_K": {"Hall_coefficient_1e-10_m3_C": {"r²SCAN": {"equal_mean_free_paths": -0.455, "equal_relaxation_times": 0.245}}, "largest_change_of_a_component_with_finer_meshes_and_sheets_in_r²SCAN": {"equal_mean_free_paths": {"1e-10_m3_C": 0.001, "percent_of_the_largest_component": 0.2}, "equal_relaxation_times": {"1e-10_m3_C": 0.001, "percent_of_the_largest_component": 0.4}}}, "copper_calculated_likewise": {"Hall_coefficient_at_295_K_1e-10_m3_C": {"with_the_phonons'_scattering": {"r²SCAN": -0.399, "PBEsol": -0.389, "RPBE": -0.477}, "equal_mean_free_paths": {"r²SCAN": -0.357, "PBEsol": -0.358, "LAK": -0.35, "HSE06": -0.375}, "equal_relaxation_times": {"r²SCAN": -0.452, "PBEsol": -0.453, "LAK": -0.444, "HSE06": -0.472}}, "transverse_magnetoresistance_at_100_T_nm_percent": {"r²SCAN": 0.027, "PBEsol": 0.027, "LAK": 0.027, "HSE06": 0.028}}, "structure_in_r²SCAN": {"conventional_cell": {"lengths_A": [5.9394, 5.9394, 5.9394], "angles_deg": [90.0, 90.0, 90.0]}, "primitive_vectors_A": [[0.0, 2.9697, 2.9697], [2.9697, 0.0, 2.9697], [2.9697, 2.9697, 0.0]], "fractional_sites": [["Li", 0.0, 0.0, 0.0], ["Li", 0.25, 0.25, 0.25], ["Ir", 0.5, 0.5, 0.5], ["Ga", 0.75, 0.75, 0.75]]}, "notes_on_the_results": {"doubts": ["In HSE06 the program warned of a possible lower state, with a gap or unpaired spins, though true metals can get that warning too. None was searched for.", "The mean Hall coefficient's sign depends on the scattering: r²SCAN's for equal paths is the opposite of that for equal times and the phonons' own scattering in r²SCAN, PBEsol and RPBE, and so may be wrong.", "In r²SCAN its bands' parts of the mean Hall coefficient for equal paths nearly cancel, so unequal scattering could change even its sign."]}, "run_times": ["r²SCAN relaxation of the crystal, with a search for lower electronic states, in our DFT code (4 atoms): 19 s on 32 vCPUs (AMD EPYC).", "r²SCAN Fermi sheets at 295 K, with their orbits in a magnetic field, in our DFT code (4 atoms): 86 s on 16 vCPUs (AMD EPYC).", "r²SCAN Fermi sheets at 0 K, with their orbits in a magnetic field, in our DFT code, 2 runs (4 atoms): 17 to 24 s each on 16 vCPUs (AMD EPYC, Intel Xeon).", "PBEsol Fermi sheets at 295 K, with their orbits in a magnetic field, in our DFT code (4 atoms): 102 s on 16 vCPUs (AMD EPYC 9755).", "LAK Fermi sheets at 295 K, with their orbits in a magnetic field, in our DFT code (4 atoms): 164 s on 16 vCPUs (Intel Xeon).", "HSE06 Fermi sheets at 295 K, with their orbits in a magnetic field, in our DFT code (4 atoms): 106 s on 16 vCPUs (Intel Xeon).", "r²SCAN with spin–orbit coupling Fermi sheets at 295 K, with their orbits in a magnetic field, in our DFT code (4 atoms): 86 s on 16 vCPUs (AMD EPYC).", "r²SCAN phonons and their Hall coefficient, in our DFT code (4 atoms): 1,194 s on 32 vCPUs (AMD EPYC 9755).", "PBEsol relaxation of the crystal, with a search for lower electronic states, in our DFT code (4 atoms): 26 s on 32 vCPUs (AMD EPYC 9755).", "PBEsol phonons and their Hall coefficient, in our DFT code (4 atoms): 440 s on 32 vCPUs (AMD EPYC).", "RPBE relaxation of the crystal, with a search for lower electronic states, in our DFT code (4 atoms): 21 s on 32 vCPUs (Intel Xeon).", "RPBE phonons and their Hall coefficient, in our DFT code (4 atoms): 453 s on 32 vCPUs (AMD EPYC)."]}